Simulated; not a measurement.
{"formula": "GdAuSi", "space_group": "P6_3/mmc", "property": "band gap", "method": {"name": "HSE06, without phonons or spin–orbit coupling", "program": "our DFT code", "known_error": "In our tests HSE06 closed several narrow gaps, of up to 0.3 eV, and an optical one of 0.75 eV. A zero can also be false where the real crystal has a lower symmetry."}, "notes": ["The remaining notes are on the crystal's structure and ground state.", "r²SCAN can choose the wrong magnetic order in a metal."], "values": {"band_gap_eV": 0.0}, "structure": {"cell": {"a": 4.254, "c": 8.121}, "sites": [["Gd", "2a", 0, 0, 0], ["Au", "2c", "1/3", "2/3", 0.25], ["Si", "2d", "1/3", "2/3", 0.75]], "relaxed_in": "r²SCAN", "starting_structure": "a guess, made by putting other elements into another crystal's structure, and relaxing or resizing it with learned potentials"}, "ground_state": {"method": "r²SCAN", "program": "our DFT code", "energy_above_hull_meV_per_atom": 0, "band_gap_eV": 0.0, "band_gap_with_spin_orbit_eV": 0.0, "magnetic_order": "ferromagnetic"}, "repeats": [{"of": "relaxation and ground state", "report": ["VASP relaxed GdAuSi again in r²SCAN, from our DFT code's structure but with its own starting spins, with VASP's own PAW files and energies of the elements. Our DFT code's values are in brackets.", "It has space group P6_3/mmc, with a = 4.257 Å (4.254 Å), c = 8.104 Å (8.121 Å).", "Formation energy: −0.878 eV per atom (−0.880).", "Volume: 21.20 Å³ per atom (21.21).", "Gap in HSE06: 0.00 eV (0.00).", "Gap in r²SCAN: 0.00 eV (0.00).", "Net moment: 7.23 μB per formula unit (7.25).", "Largest site moment: 7.11 μB (7.12).", "Magnetism: ferromagnetic, with a net moment of 7.23 μB per formula unit (μ₀M = 1.325 T). The moments within atomic spheres, whose radii are about 0.4 of each atom's shortest bond and so grow with it, are Gd 7.11, Si −0.05 μB.", "This is the lowest state found from eight collinear starts. On the structure relaxed from parallel spins, rougher runs with fewer k-points give the states these energies in meV per Gd, by the share of Gd–Gd pairs that are opposed: parallel, 0; none at 4.07 Å, 1/3 at 4.25 Å and 2/3 at 7.36 Å, +13.9; half at 4.07 Å, none at 4.25 Å and none at 7.36 Å, +16.0; half at 4.07 Å, 2/3 at 4.25 Å and 2/3 at 7.36 Å, +16.3; all at 4.07 Å, 2/3 at 4.25 Å and 2/3 at 7.36 Å, +18.1. With each relaxed and with the full k-points, the best other state of short period (none at 4.07 Å, 2/3 at 4.25 Å and 2/3 at 7.36 Å) lies 13.0 meV per Gd higher. An order that turns over less often, as with two layers up and two down, or unevenly, as with one spin in four, lies closer to parallel spins, at +10.9 meV per Gd with the full k-points, but isn't counted as the best other state. The list leaves out further states, from +17.2 up."], "run_times": {"this_calculation": ["The learned potential PET-OMat, finite-difference Hessian to precondition DFT's relaxation, 5 runs: from 7 s (12 atoms) to 8 s (24 atoms) on 4 vCPUs, summing to 38 s.", "Our DFT code, HSE06 single point with band energies (6 atoms, 32 k-points, bands at 2 k-points, spin-polarised): 14 s on 16 vCPUs (Intel Xeon)."]}}], "notes_on_the_results": {"notes": ["Neither spin has a gap at the Fermi level in HSE06."]}, "run_times": {"this_property": ["Our DFT code, HSE06 single point with band energies, 2 runs (6 atoms, 196 k-points, bands at 7 k-points, spin-polarised): 64 to 99 s each on 16 vCPUs (Intel Xeon).", "Our DFT code, PBEsol+U single point, 2 runs (6 atoms, 32 k-points, spin-polarised): 5 s each on 4 vCPUs (Intel Xeon).", "Our DFT code, PBEsol+U search for the lowest filling of the orbitals (6 atoms, 32 k-points, spin-polarised, light settings): 5 s on 4 vCPUs (Intel Xeon).", "Together these used 44 vCPU-minutes."]}}